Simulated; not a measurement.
{"material": "amorphous B₆₀Si₄₀ oxide", "nominal_atomic_percent": {"B": 22.22, "O": 62.96, "Si": 14.81}, "how_its_cells_were_made": "The learned potential PET-MAD-S 1.6 cooled 6 melts of about 99 atoms (starting temperature 4100 to 4500 K) at 110 to 120 K/ps, with its pressure corrected to DFT's, to 45% of their starting temperature, and then to 300 K in a few ps. VASP, in r²SCAN+rVV10 without spin, then relaxed each glass's atoms and volume at 0 K. Springs kept the hot anions from pairing. So fast a quench leaves more disorder than a real glass has, and the composition may really crystallise or unmix.", "caution": "Some of these results are doubtful; see the notes after them.", "cell": "Number 3 of 6. One cell's values scatter about the glass's.", "atoms_in_the_cell": {"B": 22, "O": 61, "Si": 14}, "structure": {"method": "A learned potential's quench, last relaxed in r²SCAN+rVV10 by our DFT code.", "cubic_cell_side_angstrom": 10.983, "positions_angstrom": {"B": [[9.25, 3.95, 10.04], [10.5, 4.64, 5.21], [7.05, 2.67, 9.74], [9.4, 0.91, 8.07], [7.09, 0.61, 8.35], [3.34, 8.16, 10.23], [1.79, 6.95, 8.68], [7.18, 0.79, 1.56], [5.51, 2.26, 2.81], [1.5, 7.41, 6.32], [5.44, 7.94, 7.72], [2.22, 3.69, 10.88], [8.68, 8.0, 10.5], [0.69, 5.64, 2.08], [9.75, 1.15, 1.1], [2.28, 1.45, 9.98], [0.41, 4.84, 9.35], [3.84, 5.41, 0.66], [10.02, 2.78, 6.64], [10.22, 3.69, 1.31], [9.27, 8.6, 3.22], [5.33, 4.3, 9.87]], "O": [[2.74, 4.62, 0.76], [1.89, 0.23, 10.43], [6.69, 1.85, 2.27], [1.09, 3.98, 10.16], [9.13, 1.81, 7.04], [5.35, 9.72, 5.25], [9.38, 4.26, 0.39], [10.47, 8.25, 2.66], [4.65, 9.05, 7.66], [1.95, 0.51, 2.03], [5.67, 5.73, 3.5], [10.01, 5.88, 4.87], [8.37, 0.22, 8.61], [7.54, 8.54, 0.04], [0.36, 7.96, 5.83], [0.33, 2.77, 7.12], [6.48, 10.61, 1.42], [0.05, 4.43, 2.13], [8.33, 9.24, 2.5], [4.02, 6.39, 1.57], [1.91, 7.74, 7.6], [6.79, 8.12, 7.83], [3.39, 4.59, 4.29], [1.27, 0.4, 6.5], [3.9, 0.4, 6.69], [2.77, 1.13, 4.41], [2.74, 9.6, 5.16], [5.46, 4.7, 5.94], [6.09, 8.0, 2.11], [6.42, 0.05, 7.32], [4.12, 7.77, 3.81], [0.49, 6.51, 1.04], [9.11, 7.25, 6.93], [0.83, 4.33, 5.0], [2.21, 6.47, 5.65], [5.57, 3.15, 3.84], [0.98, 5.86, 8.64], [4.21, 8.9, 10.64], [8.42, 0.92, 0.99], [10.32, 2.34, 1.44], [6.51, 1.58, 9.13], [10.07, 4.55, 9.13], [9.04, 8.31, 4.54], [9.64, 3.73, 5.76], [2.74, 2.44, 10.83], [1.25, 9.12, 0.91], [7.24, 5.56, 7.75], [10.66, 0.7, 8.55], [8.59, 7.11, 9.47], [4.7, 5.26, 10.6], [8.37, 3.02, 9.57], [1.51, 6.02, 3.1], [2.44, 7.27, 9.86], [4.06, 10.29, 3.01], [10.6, 0.1, 0.86], [5.13, 4.23, 8.51], [6.23, 3.49, 10.48], [2.17, 1.73, 8.65], [4.29, 1.82, 2.34], [9.91, 8.29, 0.02], [4.88, 6.7, 7.61]], "Si": [[1.19, 10.74, 0.83], [7.96, 7.0, 8.0], [9.88, 7.34, 5.53], [1.99, 5.36, 4.49], [5.11, 10.32, 6.76], [4.1, 9.3, 4.29], [0.9, 1.38, 7.72], [7.08, 9.1, 1.49], [5.01, 6.98, 2.7], [3.27, 0.72, 2.92], [5.67, 5.28, 7.41], [0.04, 8.06, 1.15], [5.01, 4.55, 4.4], [2.63, 0.16, 5.7]]}}, "density": {"method": "The volume that VASP's r²SCAN+rVV10 gave after the learned potential's quench.", "known_error": "It was 4% from the measured density (root mean square) in 45 oxide glasses and dense films.", "g_per_cm3": 2.01}, "thermal_conductivity": {"method": "Calculated by the harmonic theory of Allen and Feldman, in r²SCAN+rVV10 without spin, by our plane-wave PAW DFT code. That relaxed the cell's atoms again at its volume, to 0.003 eV/Å, and found its force constants by perturbation theory, at 500 eV and Γ. They were interpolated to 4×4×4 wavevectors, with the long-ranged forces of the Born charges. A mode's diffusivity sums its couplings to the others by the heat flux, and we gave that sum's delta function a Gaussian's standard deviation of 1.9 meV, which is four spacings of the lower half of the modes. The modes have Bose–Einstein statistics, and the structure is frozen at every temperature. Anharmonicity, the long free paths of sound waves, any electrons' heat and a film's interfaces are left out.", "known_error": "It usually reads low, and it failed its check on films. For about 55 bulk oxide glasses at room temperature, it gave a median 0.8 of the measured value, and 0.65 to 1.1 for eight in ten. About a quarter of those were measured as diffusivities, which we multiplied by our own heat capacities. For 19 oxide and nitride films the median was 0.8 too, but that range was 0.5 to 1.6, and it predicted the changes between one laboratory's films no better than assuming none. In–Zn and In–Ga–Zn oxides read 0.45 to 0.75, and no oxide of Hf or Zr could be checked. Other temperatures are nearly unchecked, and the cold values can be much lower still, as Si₃N₄'s was at 100 K.", "cautions": ["Some of these results are doubtful; see the notes after them."], "at_300_k_w_per_m_k": 0.678, "along_x_y_and_z_at_300_k_w_per_m_k": [0.695, 0.612, 0.727], "by_temperature_w_per_m_k": {"100 K": 0.349, "150 K": 0.463, "200 K": 0.551, "250 K": 0.621, "300 K": 0.678, "400 K": 0.767, "500 K": 0.831, "600 K": 0.877}, "notes_on_the_results": {"cautions": ["In this cell, some interpolated modes away from Γ are imaginary, and are left out."]}}, "dielectric_response": {"method": "Perturbation theory in r²SCAN+rVV10 by our DFT code, on a shifted 2×2×2 mesh, with the ions' part from the harmonic modes at Γ. One soft mode can dominate that part in a cell.", "known_error": "These weren't themselves checked against measurements. In 356 oxide cells both constants were a median 2% above those of a method in VASP, whose static constant erred by about 25% against measured oxides. That one was 1.6 to 1.8 times too high for five of nine films with much La or Zr, and only 0.4 to 0.6 of the four highest measured constants, those of Nb₂O₅, SrTa₂O₆, LaLuO₃ and a bismuth borate.", "electronic_dielectric_constant": 2.14, "static_dielectric_constant": 3.52, "mean_born_charges_e": {"B": 2.22, "O": -1.54, "Si": 3.24}}, "notes_on_the_results": {"caution": ["In this cell, as last relaxed in r²SCAN+rVV10 by our DFT code, boron has only two neighbours within 2 Å at 1 of 22 sites. The learned potential's fast quench often leaves such atoms, which a real glass needn't have. In r²SCAN+rVV10, cells with them typically have a harmonic mode at 1,800 to 2,100 cm⁻¹, which cells without them lack."]}, "run_times": ["r²SCAN+rVV10 relaxation, perturbation theory with a field and Allen–Feldman sums in our DFT code (97 atoms): 365 s on 16 vCPUs (AMD EPYC)."]}